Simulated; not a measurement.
{"formula": "NiRhSn4", "space_group": "I4/mcm", "property": "plasma frequency and Fermi velocity", "method": {"name": "r²SCAN", "program": "The DFT code and BoltzTraP2 26.3.1", "known_error": "In our tests on 28 metals, its plasma frequencies missed the measured ones by 13% in the median and were mostly too high, most of all in the magnets Fe and FeSn, at 1.7 and 2.6 times the measured."}, "notes": ["BoltzTraP2 interpolated the bands from 520 irreducible k-points. The sums over the Fermi surface are at 300 K, without spin–orbit coupling. The plasma frequency is Drude's, unscreened. All electrons are taken to have one mean free path λ, which isn't calculated. Correlations that make electrons heavier are left out."], "structure": {"cell": {"a": 6.414, "c": 11.41}, "sites": [["Ni", "4c", 0, 0, 0], ["Rh", "4a", 0, 0, 0.25], ["Sn", "16l", 0.1628, 0.6628, 0.1288]], "relaxed_in": "r²SCAN", "starting_structure": "a calculated one from the Alexandria database"}, "values": {"plasma_frequency_eV": 4.26, "rms_fermi_velocity_1e5_m_per_s": 6.0, "resistivity_times_mean_free_path_1e-16_ohm_m2": 17.5, "lowest_plasma_frequency_eV": 3.97, "highest_plasma_frequency_eV": 4.39, "resistivity_times_mean_free_path_along_best_axis_1e-16_ohm_m2": 16.5, "resistivity_times_mean_free_path_along_worst_axis_1e-16_ohm_m2": 20.0}, "ground_state": {"method": "r²SCAN", "program": "dft", "energy_above_hull_meV_per_atom": 109, "magnetic_order": "none"}, "notes_on_the_results": {"notes": ["The plasma frequency is 4.39 eV in the ab plane and 3.97 along c, with a root mean square of 4.26. On their own k-mesh, these sums have 0.38 states per eV and atom at the Fermi level.", "The resistivity times λ is 16.5 × 10⁻¹⁶ Ω m² in the ab plane and 20.0 along c, with a harmonic mean of 17.5.", "The remaining notes are on the crystal's structure and ground state.", "The crystal lies 109 meV per atom above another structure of this formula, one from Alexandria in space group P4/mmm."]}, "run_times": {"this_property": ["r²SCAN single point with band energies (12 atoms, 200 k-points, bands at 39 k-points): 37 s on 4 vCPUs (Intel Xeon).", "r²SCAN single point with band energies, 6 runs (12 atoms, 200 k-points): from 11 s (bands at 84 k-points) to 66 s (bands at 320 k-points) on 16 vCPUs (Intel Xeon), summing to 3.6 min.", "BoltzTraP2, band interpolation and Boltzmann transport, 4 runs (12 atoms, 7 bands): from 5 s (39 irreducible k-points) to 6 s (520 irreducible k-points) on 4 vCPUs (AMD EPYC), summing to 22 s.", "Together these used 62 vCPU-minutes."]}}